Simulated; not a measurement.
{"formula": "CeCu3Fe4O12", "space_group": "Im-3", "property": "magnetic moments under pressure", "method": {"name": "r²SCAN+U (U = 1 eV on Ce and 2.5 eV on Fe), from cells of slightly less and more volume with the shape and atoms relaxed, at 0 K", "program": "dft", "known_error": "In our tests of r²SCAN on three strongly magnetic metals, the net moment's fall with pressure was within 12% of the measured one in two of them, but three times too small in YFe₂, and in 29 crystals whose d ln m/d ln V was 1 or more, another meta-GGA found no magnetic order in half, and typically differed by a factor of two in the rest."}, "notes": ["The remaining notes are on the crystal's structure and ground state.", "r²SCAN binds monovalent Cu in oxides too weakly against divalent Cu and the metal, by about 0.1 eV for each Cu atom in our test against measurement. So it makes Cu₂O unstable against CuO and Cu, though the real one is stable.", "r²SCAN+U can choose the wrong magnetic order, or give one to a crystal that really has none."], "caution": "Some of these results are doubtful; see the notes after them.", "values": {"log_moment_slope_with_log_volume": 0.17, "hydrostatic_bulk_modulus_GPa": 211}, "structure": {"cell": {"a": 7.4}, "sites": [["Ce", "2a", 0, 0, 0], ["Cu", "6b", 0, 0.5, 0.5], ["Fe", "8c", 0.25, 0.25, 0.25], ["O", "24g", 0, 0.1659, 0.3052]], "relaxed_in": "r²SCAN+U (U = 1 eV on Ce and 2.5 eV on Fe)", "starting_structure": "a calculated one from the Materials Project"}, "ground_state": {"method": "r²SCAN+U", "program": "dft", "energy_above_hull_meV_per_atom": 44, "magnetic_order": "antiferromagnetic"}, "notes_on_the_results": {"notes": ["With 2% less and more volume (steps of 0.02 in ln V), and the shape and atoms relaxed, in the same magnetic order, the pressure changes by +4.40 and −4.03 GPa, which is a bulk modulus of 211 GPa.", "The integral of the spin density's size, which is 0.92 μB per atom, changes by −0.35% when squeezed and by +0.32% when stretched, so d ln m/d ln V is 0.17.", "Its elastic constants didn't settle whether the structure is mechanically stable, and these results are for it with its symmetry kept.", "The remaining notes are on the crystal's structure and ground state.", "Against the structure on which the magnetic orders were first compared, the lowest one's relaxation shifts atoms by up to 0.06 Å.", "The ground state's Fermi level lies about 0.1 eV above a gap of about 0.6 eV, with 2 electrons between them for every 40 atoms.", "The crystal comes out as a metal with its U, which suits insulators: a U favours moments, and an order of charges or orbitals that would open a gap can be missed."]}, "run_times": {"this_property": ["r²SCAN+U relaxation in a fixed cell, 3 runs (40 atoms, 250 k-points, spin-polarised): from 5.3 min (1 step) to 12 min (5 steps) on 16 vCPUs (AMD EPYC), summing to 27 min."]}}